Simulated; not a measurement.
{"formula": "KLi2NpI6", "space_group": "R3", "property": "relaxed structure and formation energy", "method": {"name": "r²SCAN+rVV10", "program": "dft", "known_error": "On compounds of Pa to Cm in our tests, with or without rVV10, it missed over 50 measured formation enthalpies by 0.07 to 0.08 eV per atom and 147 volumes by 2.2% on average. Its competing phases and elements may have used any of our builds."}, "notes": ["A learned potential took the relaxation's first steps, and DFT finished it. No distortion of lower symmetry was looked for, except any that an order of spins or orbitals brings, so the crystal may be unstable against one.", "The values with spin–orbit coupling rest on a further run, with no atom moved and the spins started along c. All the others leave it out. With Pa to Cm we haven't tested the coupling's effect on the formation energy against measurement, and it can differ much between functionals and between programs.", "In our tests the cohesive energies of Th to Cm missed by up to 1 eV per atom.", "A label such as Li1 counts that element's sites, in the structure's order.", "The formation energy is relative to bcc K, bcc Li, α-Np and solid I₂.", "Our list of phases has no other structure of this formula, so none was compared.", "A partly filled 5f shell has several states in r²SCAN, and a calculation can end in one that is up to 0.1 eV per atom above the lowest, with another gap and another ranking of the magnetic orders.", "The moments on neptunium are the spins alone, without the orbital moment, which opposes the spin and is usually as large or larger. The real moments on neptunium, and their order, may be quite different, or they may vanish.", "Neptunium has no stable isotope, so this crystal is radioactive.", "r²SCAN+rVV10 can choose the wrong magnetic order, or give one to a crystal that really has none."], "caution": "Some of these results are doubtful; see the notes after them.", "structure": {"cell": {"a": 7.817, "c": 21.354}, "sites": [["K", "3a", 0, 0, 0], ["Li", "3a", 0, 0, 0.1978], ["Li", "3a", 0, 0, 0.703], ["Np", "3a", 0, 0, 0.5153], ["I", "9b", 0.0029, 0.3544, 0.4465], ["I", "9b", 0.0696, 0.7337, 0.2776]], "relaxed_in": "r²SCAN+rVV10", "before_relaxation": {"source": "a calculated one from the Alexandria database", "space_group": "R3", "cell": {"a": 7.916, "c": 21.814}, "sites": [["K", "3a", 0, 0, 0], ["Li", "3a", 0, 0, 0.1992], ["Li", "3a", 0, 0, 0.7026], ["Np", "3a", 0, 0, 0.5156], ["I", "9b", 0.0034, 0.3489, 0.4467], ["I", "9b", 0.0745, 0.7348, 0.2763]]}}, "values": {"formation_energy_eV_per_atom": -1.413, "energy_above_hull_meV_per_atom": 51, "cohesive_energy_eV_per_atom": 3.19, "band_gap_eV": 1.89, "gap_is_direct": false, "least_direct_gap_eV": 1.9, "density_g_per_cm3": 4.64, "volume_Å3_per_atom": 37.67, "magnetic_order": "ferromagnetic", "kind_of_order_is_decided_in_this_method": false, "net_moment_μB_per_formula_unit": 4.0, "formation_energy_with_spin_orbit_eV_per_atom": -1.376, "band_gap_with_spin_orbit_eV": 1.83, "dimensions_of_bonding": 3, "is_polar": true, "nearest_neighbours_Å": {"Li–I": 2.94, "Np–I": 3.13, "K–I": 3.36}, "neighbours": {"K": "6 I (3 at 3.36 and 3 at 3.51 Å) [KI₆ octahedron, angles 78 to 108°]", "Li1": "6 I (3 at 2.94 and 3 at 3.13 Å) [LiI₆ octahedron, angles 86 to 95°]", "Li2": "6 I (3 at 3.00 and 3 at 3.08 Å) [LiI₆ octahedron, angles 84 to 96°]", "Np": "6 I at 3.13 Å [NpI₆ octahedron, angles 82 to 100°]", "I1": "2 Li at 3.00 and 3.13 Å, 1 Np at 3.13 Å and 1 K at 3.51 Å", "I2": "2 Li at 2.94 and 3.08 Å, 1 Np at 3.13 Å and 1 K at 3.36 Å"}, "lowest_mixture_of_other_formulas": [{"formula": "LiI", "space_group": "Fm-3m", "share_of_atoms": 0.4, "formation_energy_eV_per_atom": -1.365, "structure_is_from": "the Materials Project"}, {"formula": "K2NpI5", "space_group": "Pnma", "share_of_atoms": 0.4, "formation_energy_eV_per_atom": -1.581, "structure_is_by_analogy": true}, {"formula": "NpI3", "space_group": "Cmcm", "share_of_atoms": 0.2, "formation_energy_eV_per_atom": -1.425, "structure_is_from": "the Materials Project"}], "energy_above_that_mixture_meV_per_atom": 51}, "notes_on_the_results": {"notes": ["The hull is built from a list of measured and predicted phases of these elements, in the same method. Most of those were relaxed by a learned potential and then loosely by DFT, which in a few left the potential's cell as it was. Where a further search of such a phase's structure and magnetic order ended lower and lowers the hull, that result counts.", "Through its 6 I, Li1 shares edges with 3 Np, and corners with 6 Li (Li–I–Li 136 to 150°). Through its 6 I, Li2 shares a face with 1 Np, and corners with 6 Li (Li–I–Li 136 to 150°) and 3 Np. Through its 6 I, Np shares a face with 1 Li, edges with 3 Li, and corners with 3 Li. That count leaves out K.", "The magnetic order is undecided, since the lowest states are too close to rank with confidence. The spins lie 7.8 Å or more apart and hardly couple, so they would be paramagnetic at all but the lowest temperatures.", "The gap depends on the order: in r²SCAN+rVV10 and on the same k-points, another state, with opposed spins and no net moment, has a gap that is 0.06 eV wider.", "The band gap is indirect, from Γ to a point near k = (0.26, 0.04, 1.5). Both edges of the gap belong to the majority spin. The least direct gap within one spin lies at Γ. r²SCAN puts the filled 5f levels of neptunium too high and the empty ones too low, so the real gap may be much wider than r²SCAN's, as it was by 1.5 to 2 eV in our tests of three dioxides. Here k is in the reciprocal axes of the conventional cell."]}, "run_times": {"relaxation_and_ground_state": ["The learned potential PET-OMat, first guess at the structure, which DFT may not use (10 atoms): 12 s on 4 vCPUs (AMD EPYC).", "r²SCAN+rVV10 single point, 3 runs (10 atoms, spin-polarised): from 49 s (16 k-points, light settings) to 2.8 min (3×3×3 k-mesh) on 4 vCPUs (Intel Xeon), summing to 4.6 min.", "r²SCAN+rVV10 single point, 3 runs (20 atoms, spin-polarised, light settings): from 42 s to 99 s (both of those: 16 k-points) on 16 vCPUs (Intel Xeon), summing to 3.5 min.", "r²SCAN+rVV10 relaxation, 3 runs (spin-polarised): from 2.0 min (10 atoms, 100 k-points, 2 steps) to 3.9 min (10 atoms, 3×3×3 k-mesh, 8 steps) on 16 vCPUs (Intel Xeon), summing to 9.2 min.", "r²SCAN+rVV10 single point with band energies, 2 runs (10 atoms, 100 k-points, spin-polarised): 1.7 min (bands at 25 k-points) and 2.7 min (bands at 53 k-points) on 16 vCPUs (Intel Xeon).", "r²SCAN+rVV10 single point with band energies (10 atoms, 16 k-points, bands at 14 k-points, spin-polarised): 3.4 min on 4 vCPUs (Intel Xeon).", "r²SCAN+rVV10+SOC single point with band energies (10 atoms, 16 k-points, bands at 14 k-points): 2.9 min on 16 vCPUs (Intel Xeon).", "Together these used 5.9 vCPU-hours."]}}